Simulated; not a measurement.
{"formula": "VCo2Ga3", "space_group": "P4/mmm", "property": "Bader charges", "method": {"name": "r²SCAN, with Bader's analysis of the density", "program": "our DFT code", "known_error": "In our tests on over 100 crystals, our DFT code's and VASP's mean charges of an element differed by 0.01 e in the median, and by about 0.3 e at most, in perchlorates, where our DFT code's match a calculation with all the electrons."}, "notes": ["Sites are numbered by element in the order of the structure's list, and are given only where an element's atoms differ by 0.05 e or more.", "A Bader charge is not an oxidation state: in a salt it's usually smaller, and in an alloy it also counts how the atoms share the space.", "Our own script averages the atoms' charges, and gives any maximum of the density on a bond between two like atoms of a non-metal or metalloid to those atoms.", "Electrons between the atoms, as in an electride, count as an atom's unless the density has a maximum there.", "The remaining notes are on the crystal's structure and ground state.", "r²SCAN puts the magnetic metals Cr, Fe and Co too low in energy beside many of their compounds, so one that has been made can seem unstable, most of all where that element is among its competing phases.", "r²SCAN can give a metal moments that are too large, or that the real one lacks, and can choose the wrong order."], "values": {"mean_charges_e": {"V": 0.63, "Co": -0.32, "Ga": 0.0}, "charges_of_unlike_sites_e": {"Ga1": 0.31, "Ga2": -0.15}, "mean_basin_volumes_Å3": {"V": 12.4, "Co": 11.9, "Ga": 13.2}}, "structure": {"cell": {"a": 2.731, "c": 10.148}, "sites": [["V", "1a", 0, 0, 0], ["Co", "2g", 0, 0, 0.3492], ["Ga", "1d", 0.5, 0.5, 0.5], ["Ga", "2h", 0.5, 0.5, 0.1945]], "relaxed_in": "r²SCAN", "starting_structure": "a calculated one from the Alexandria database"}, "ground_state": {"method": "r²SCAN", "program": "our DFT code", "energy_above_hull_meV_per_atom": 76, "magnetic_order": "antiferromagnetic"}, "run_times": {"this_property": ["Our DFT code, r²SCAN single point with Bader charges (12 atoms, 588 k-points, spin-polarised): 21 s on 16 vCPUs (AMD EPYC)."]}}